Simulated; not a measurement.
{"formula": "HfZr2NbN4", "space_group": "P2/m", "property": "Bader charges", "method": {"name": "r²SCAN, with Bader's analysis of the density", "program": "our DFT code", "known_error": "In our tests on over 100 crystals, our DFT code's and VASP's mean charges of an element differed by 0.01 e in the median, and by about 0.3 e at most, in perchlorates, where our DFT code's match a calculation with all the electrons."}, "notes": ["Sites are numbered by element in the order of the structure's list, and are given only where an element's atoms differ by 0.05 e or more.", "A Bader charge is not an oxidation state: in a salt it's usually smaller, and in an alloy it also counts how the atoms share the space.", "Our own script averages the atoms' charges, and gives any maximum of the density on a bond between two like atoms of a non-metal or metalloid to those atoms.", "Electrons between the atoms, as in an electride, count as an atom's unless the density has a maximum there.", "The values leave out spin–orbit coupling."], "values": {"mean_charges_e": {"Hf": 2.14, "Zr": 1.98, "Nb": 1.69, "N": -1.95}, "charges_of_unlike_sites_e": {"Zr1": 2.03, "Zr2": 1.93}, "mean_basin_volumes_Å3": {"Hf": 10.7, "Zr": 11.2, "Nb": 12.1, "N": 11.9}}, "structure": {"cell": {"a": 5.534, "b": 3.202, "c": 5.556, "beta": 109.48}, "sites": [["Hf", "1a", 0, 0, 0], ["Zr", "1e", 0.5, 0.5, 0], ["Zr", "1g", 0.5, 0, 0.5], ["Nb", "1f", 0, 0.5, 0.5], ["N", "2m", 0.2467, 0, 0.7536], ["N", "2n", 0.2441, 0.5, 0.242]], "relaxed_in": "r²SCAN", "starting_structure": "a calculated one from the Alexandria database"}, "ground_state": {"method": "r²SCAN", "program": "our DFT code", "energy_above_hull_meV_per_atom": 79, "magnetic_order": "none"}, "run_times": {"this_property": ["Our DFT code, r²SCAN single point with Bader charges (8 atoms, 972 k-points): 11 s on 16 vCPUs (AMD EPYC)."]}}